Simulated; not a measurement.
{"formula": "Hf4SiC2S", "space_group": "P-6m2", "property": "electric field gradients and quadrupole couplings", "method": {"name": "r²SCAN", "program": "dft", "known_error": "In our tests on 74 crystals, 83 quadrupole couplings of various elements lay typically 10% from the measured ones, and within 25% four times in five, though small ones can be far off."}, "notes": ["The gradients are for atoms at rest. Vzz is the tensor's principal value of largest size. A coupling is the size of eQVzz/h, for the isotope's tabulated quadrupole moment Q (Stone, IAEA, INDC(NDS)-0833, 2021). A site's number counts its element's sites in the structure's order.", "Spin–orbit coupling is left out, which can move the gradients at and beside Hf. In our tests it moved some heavy elements' by next to nothing, and Bi's in Bi₂Se₃ by over half."], "caution": "Some of these results are doubtful; see the notes after them.", "structure": {"cell": {"a": 3.327, "c": 12.673}, "sites": [["Hf", "2g", 0, 0, 0.3568], ["Hf", "2h", "1/3", "2/3", 0.1618], ["Si", "1a", 0, 0, 0], ["C", "2i", "2/3", "1/3", 0.2607], ["S", "1d", "1/3", "2/3", 0.5]], "relaxed_in": "r²SCAN", "starting_structure": "a calculated one from the Open Quantum Materials Database"}, "values": {"sites": {"Hf1": {"Vzz_1e21_V_per_m2": 2.43, "asymmetry": 0.0, "isotope": "177Hf", "quadrupole_coupling_size_MHz": 198, "highest_NQR_line_MHz": 42.4}, "Hf2": {"Vzz_1e21_V_per_m2": 1.96, "asymmetry": 0.0, "isotope": "177Hf", "quadrupole_coupling_size_MHz": 160, "highest_NQR_line_MHz": 34.3}, "Si": {"Vzz_1e21_V_per_m2": -8.05, "asymmetry": 0.0}, "C": {"Vzz_1e21_V_per_m2": 0.34, "asymmetry": 0.0}, "S": {"Vzz_1e21_V_per_m2": 3.6, "asymmetry": 0.0, "Vzz_axis": "along c", "isotope": "33S", "quadrupole_coupling_size_MHz": 6.04, "highest_NQR_line_MHz": 3.02}}}, "ground_state": {"method": "r²SCAN", "program": "dft", "energy_above_hull_meV_per_atom": 82, "magnetic_order": "none"}, "notes_on_the_results": {"notes": ["By Löwdin's projections, S's p orbital along the axis of Vzz holds 1.51 electrons, and the two across it 1.56 each on average. These counts move charge from anions to cations, so they compare only between sites with like neighbours, and to about 0.03 electron. In our tests an imbalance of under 0.2 electron followed the gradient poorly.", "At Hf1, Hf2, Si and C, a coarser mesh of k-points may change the gradient by up to a quarter, or by 0.04 × 10²¹ V/m² where it is small."]}, "run_times": {"this_property": ["r²SCAN single point with electric field gradients (8 atoms, 4,375 k-points): 22 s on 16 vCPUs (AMD EPYC).", "r²SCAN single point with electric field gradients (8 atoms, 1,805 k-points): 41 s on 4 vCPUs (AMD EPYC).", "r²SCAN single point (8 atoms, 900 k-points): 39 s on 4 vCPUs (AMD EPYC).", "Together these used 11 vCPU-minutes."]}}